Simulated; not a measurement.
{"formula": "AgCu2TaSe4", "space_group": "P-42m", "property": "point defect", "of": {"defect": "Sm on Ag's site"}, "method": {"name": "DD-RSH-CAM supercell at one k-point, with the atoms held where r²SCAN+rVV10 left them after a search in PBEsol, and corrected for its size, with the 4f electrons of Sm held in the core, as many as Sm³⁺ has", "program": "VASP 6.6.1, with our DFT code for the band gap and the permittivities, and pydefect 0.10.1 for the correction", "known_error": "This sort of defect wasn't checked systematically, but donors' levels deeper than 0.1 eV were 0.4 eV from measured ones on average, and anion vacancies' 0.2 eV; any level at which the 4f shell of Sm gains or loses an electron is missing, and so is any charge that needs one."}, "notes": ["Charges from +2 to −2 were calculated, in a supercell of 48 atoms whose images lie 10.0 Å apart. There, at one mean-value k-point, away from Γ, VASP relaxed 22 defect structures with PBEsol, and then, with r²SCAN+rVV10, the best at each charge that the defect held. A relaxation stops, often at its first step in the second functional, once it is predicted to gain under 4 meV more in the first or 8 meV in the second, and that gain is counted. One that runs out of steps may have up to 50 meV left. The size correction (after Kumagai and Oba) uses a static permittivity of 6.1 to 6.7 by axis.", "The 4f electrons of Sm are held in the core, so any band edge, level or trapping that they would bring is left out.", "The remaining notes are on the crystal's structure and ground state.", "r²SCAN+rVV10 puts Cu's and Ag's filled d levels too high, so such a compound's gap is typically 0.6 to 1.1 eV too narrow, and can close."], "caution": "Some of these results are doubtful; see the notes after them.", "structure": {"cell": {"a": 5.651, "c": 6.056}, "sites": [["Ag", "1a", 0, 0, 0], ["Cu", "2f", 0.5, 0, 0.5], ["Ta", "1c", 0, 0, 0.5], ["Se", "4n", 0.2555, 0.2555, 0.2748]], "relaxed_in": "r²SCAN+rVV10", "starting_structure": "a calculated one, made by putting other elements into a structure from the Materials Project or the Crystallography Open Database and relaxing it with the learned potential PET-OMat"}, "values": {"host_band_gap_eV": 2.81, "stable_charges": [2, 1, 0, -1], "transition_levels": [{"charges": "+2/+1", "above_valence_band_eV": 1.03, "below_conduction_band_eV": 1.78}, {"charges": "+1/0", "above_valence_band_eV": 1.91, "below_conduction_band_eV": 0.91}, {"charges": "0/-1", "above_valence_band_eV": 2.46, "below_conduction_band_eV": 0.35}]}, "ground_state": {"method": "r²SCAN+rVV10", "program": "our DFT code", "energy_above_hull_meV_per_atom": 0, "magnetic_order": "none"}, "notes_on_the_results": {"notes": ["VASP then ran DD-RSH-CAM on five of the defect's structures and on the perfect cell, with the atoms held. Those are the states that were stable in r²SCAN or might become so, and the hybrid hasn't tested any other charge. The valence-band top is the perfect cell's highest level, moved by r²SCAN's step from its k-point to the true top, and the gap of 2.8 eV is DD-RSH-CAM's by our DFT code. These values leave out spin–orbit coupling, which narrows the ground state's gap by 0.03 eV. DD-RSH-CAM's share of exact exchange falls from 100% at short range to 16% at long range, which is the inverse of the crystal's electronic permittivity, and is half way between at 0.4 Å. Where a band edge is made of d levels whose shell isn't full, DD-RSH-CAM's gap can be far too wide: by 1 to 3 eV in the monoxides from MnO to NiO (Liu et al., 2020, J. Phys.: Condens. Matter 32, 015502). In our tests it is 0.7 eV too wide in TiO₂, whose shell is empty, and in LiCoO₂, whose cobalt has no moment, it is 6.5 eV where HSE06 gives 4.2. In our tests DD-RSH-CAM gives Cu₂O its measured gap, but makes those of CuCl, CuBr and CuI 0.5 to 0.8 eV too wide.", "As the Fermi level rises through the gap, the defect's charge goes from +2 to +1, then 0, then −1. (+2/+1) lies 1.03 eV above the valence-band top and 1.78 eV below the conduction-band bottom. (+1/0) lies 1.91 eV above the valence-band top and 0.91 eV below the conduction-band bottom. (0/−1) lies 2.46 eV above the valence-band top and 0.35 eV below the conduction-band bottom.", "Counting from the valence-band top, the study from r²SCAN+rVV10's energies, in HSE06's gap of 2.3 eV, has (+2/+1) at 0.77 eV; (+1/0) at 1.54 eV; (0/−1) at 2.16 eV. That puts (+2/+1) 1.54 eV, (+1/0) 0.77 eV and (0/−1) 0.15 eV below HSE06's conduction-band bottom.", "At a charge of +2, it has 5 Se at 2.74 to 3.00 Å, 2 Cu at 3.16 Å and 1 Ta at 3.29 Å, where Ag had 4 Se at 2.63 Å and 2 Ta at 3.03 Å (of which 1 Ta is now 4.10 Å away and 1 Se is now 4.10 Å away), and lies 2.0 Å off the site. At a charge of +1, with one unpaired electron and 84% of the atoms' spin on one Ta and one Sm, it has 5 Se at 2.81 to 3.09 Å, 1 Ta at 3.11 Å and 2 Cu at 3.17 Å, where Ag had 4 Se at 2.63 Å and 2 Ta at 3.03 Å (of which 1 Ta is now 4.10 Å away and 1 Se is now 4.04 Å away), and lies 1.9 Å off the site. At a charge of 0, it has 4 Se at 2.81 Å and 2 Ta at 3.09 Å, where Ag had 4 Se at 2.63 Å and 2 Ta at 3.03 Å. At a charge of −1, with one unpaired electron and 89% of the atoms' spin on two Ta, it has 4 Se at 2.80 Å and 2 Ta at 3.14 Å, where Ag had 4 Se at 2.63 Å and 2 Ta at 3.03 Å.", "At a charge of +2 it has moved so far that it is really an interstitial beside a vacancy. Only the nearest neighbours are listed, so longer bonds may be left out."]}, "run_times": {"this_property": ["Our DFT code, r²SCAN DFPT permittivity and Born charges with their ground state (8 atoms, 5×5×5 k-mesh, further k-points of its own for the field's response): 80 s on 4 vCPUs (Intel Xeon Platinum 8259CL).", "Our DFT code, RPA@r²SCAN dielectric matrix at one q-point with its ground state (8 atoms, 2 k-points, 807 empty bands, 150 eV screening cutoff): 18 s on 16 vCPUs (Intel Xeon).", "Our DFT code, DD-RSH-CAM single point (8 atoms, 54 k-points): 70 s on 16 vCPUs (Intel Xeon).", "Our DFT code, DD-RSH-CAM's screened stand-in single point with band energies (8 atoms, 54 k-points, bands at 8 k-points): 2.2 min on 16 vCPUs (Intel Xeon).", "Our DFT code, r²SCAN single point, 2 runs (8 atoms): 6 s (48 k-points) and 15 s (192 k-points) on 4 vCPUs (AMD EPYC).", "Our DFT code, r²SCAN single point with band energies, 2 runs (8 atoms, 48 k-points): 6 s (bands at 13 k-points) and 16 s (bands at 41 k-points) on 4 vCPUs (AMD EPYC).", "Our DFT code, HSE06 single point with band energies (8 atoms, 54 k-points, bands at 8 k-points): 92 s on 16 vCPUs (Intel Xeon).", "Our DFT code, r²SCAN single point with band energies (8 atoms, 5×5×5 k-mesh, bands at 4 k-points): 7 s on 4 vCPUs (AMD EPYC).", "Our DFT code, r²SCAN DFPT Γ-point phonons, permittivity and Born charges with their ground state (8 atoms, 5×5×5 k-mesh, further k-points of its own for the field's response): 52 s on 16 vCPUs (Intel Xeon).", "pydefect, finite-size charge corrections, 24 runs: 2 to 4 s each on 4 vCPUs, summing to 56 s.", "Its runs, timed or not, include those on the perfect crystal, and the semilocal search for the defect's structures."]}}